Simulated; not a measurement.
{"formula": "Xe", "space_group": "P6_3/mmc", "property": "refractive index and optical absorption", "method": {"name": "r²SCAN with spin–orbit coupling, by independent particles, with the shift that would give HSE06's gap without the coupling, and without excitons, local fields or phonons", "program": "dft", "known_error": "In our tests it missed 15 measured gaps of compounds of Tl, Pb or Bi by 0.4 eV on average, mostly too low, and eight refractive indices were 4% too high."}, "notes": ["Each transition is smeared by 0.1 eV, which limits how well an onset is placed.", "The onsets rest on HSE06's gap, which is too narrow in such crystals, and leave out excitons, which lower a real edge and so take back much of that error, or reverse it. In our two tests, that gap lay 0.3 and 0.4 eV above the measured edge of absorption.", "The remaining notes are on the crystal's structure and ground state.", "In a crystal of molecules, the gap in r²SCAN+rVV10 was typically 35 to 45% narrower than by G₀W₀ in our tests.", "With spin–orbit coupling a gap in r²SCAN+rVV10 is usually too narrow, so it needn't be nearer the real one than the gap without."], "values": {"refractive_index_at_long_wavelengths": 1.56, "electronic_permittivity": 2.42, "refractive_index_at_589_nm": 1.57, "birefringence_at_long_wavelengths": 0.0, "birefringence_at_589_nm": 0.0, "abbe_number": 48, "onset_of_direct_absorption_at_1_per_μm_eV": 6.97, "onset_above_band_gap_eV": 0.01, "onset_of_direct_absorption_at_10_per_μm_eV": 8.11, "direct_absorption_at_589_nm_per_μm": 0, "efficiency_of_an_ideal_solar_cell_0.5_μm_thick_by_direct_absorption_percent": 0.0}, "measured": ["Measured on Xe (solid, Fm-3m): electronic permittivity 2.22 (low-frequency optical dielectric constant of bulk solid).", "Measured on Xe (solid, Fm-3m): electronic permittivity 2.", "Measured on Xe (solid, Fm-3m): electronic permittivity 2.2.", "Measured on Xe (solid, Fm-3m): refractive index 1.485 (at 589 nm, 80 K).", "Measured on Xe (solid, Fm-3m): refractive index 1.443 (at 546.1 nm, solid at the triple point)."], "structure": {"cell": {"a": 4.326, "c": 7.063}, "sites": [["Xe", "2c", "1/3", "2/3", 0.25]], "relaxed_in": "r²SCAN+rVV10", "starting_structure": "a calculated one from the Materials Project"}, "ground_state": {"method": "r²SCAN+rVV10", "program": "dft", "energy_above_hull_meV_per_atom": 0, "magnetic_order": "none"}, "notes_on_the_results": {"notes": ["Every transition is moved up by 0.44 eV, which without the coupling would make the least direct gap 7.40 eV, as in HSE06. The coupling narrows r²SCAN's least direct gap by 0.44 eV, to 6.53 eV, which the shift makes 6.96 eV. It narrows r²SCAN's band gap by 0.44 eV, and the same change turns the 7.40 eV in HSE06 into 6.96 eV.", "Up to 14 eV, the mean ε₂, smoothed by 0.1 eV, has peaks of 4.8 at 9.6 eV, 4.8 at 10.9 eV and 4.3 at 12.0 eV.", "Without the coupling, by the same functional and shift, absorption would reach 1 per μm at 7.40 eV, which is at its band gap of 7.40 eV; the index at 589 nm would be 1.57; the Abbe number would be 49.3; a film's efficiency would be 0.0%."]}, "run_times": {"this_property": ["r²SCAN single point, 2 runs (2 atoms): 5 s (108 k-points) and 5 s (486 k-points) on 4 vCPUs (AMD EPYC).", "r²SCAN single point with band energies, 2 runs (2 atoms, 108 k-points): 4 s (bands at 3 k-points) and 6 s (bands at 64 k-points) on 4 vCPUs (AMD EPYC).", "HSE06 single point with band energies (2 atoms, 75 k-points, bands at 4 k-points): 7 s on 16 vCPUs (AMD EPYC).", "r²SCAN+SOC single point with band energies (2 atoms, 108 k-points, with a search for the band edges over many further k-points): 8 s on 4 vCPUs (AMD EPYC).", "r²SCAN+SOC single point with independent-particle optics (2 atoms, 196 k-points, 42,336-point k-mesh for the optics, 62 bands): 1.9 min on 16 vCPUs (AMD EPYC).", "r²SCAN single point with independent-particle optics (2 atoms, 196 k-points, 42,336-point k-mesh for the optics, 31 bands): 26 s on 16 vCPUs (AMD EPYC).", "r²SCAN single point with independent-particle optics (2 atoms, 196 k-points, 31 bands, k·p interpolation between the k-points): 17 s on 4 vCPUs (AMD EPYC).", "Together these used 42 vCPU-minutes."]}}